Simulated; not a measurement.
{"formula": "C4H11AuBIN2", "space_group": "P-1", "property": "Bader charges", "method": {"name": "r²SCAN+rVV10, with Bader's analysis of the density", "program": "our DFT code", "known_error": "In our tests on over 100 crystals, our DFT code's and VASP's mean charges of an element differed by 0.01 e in the median, and by about 0.3 e at most, in perchlorates, where our DFT code's match a calculation with all the electrons."}, "notes": ["Sites are numbered by element in the order of the structure's list, and are given only where an element's atoms differ by 0.05 e or more.", "A Bader charge is not an oxidation state: in a salt it's usually smaller, and in an alloy it also counts how the atoms share the space.", "Our own script averages the atoms' charges, and gives any maximum of the density on a bond between two like atoms of a non-metal or metalloid to those atoms.", "The values leave out spin–orbit coupling.", "The remaining notes are on the crystal's structure and ground state.", "In our tests on compounds of Rh, Ir, Pd, Pt or Au with oxygen or a halogen, the gap in r²SCAN+rVV10 was typically 30 to 50% narrower than HSE06's, which may itself be too wide.", "With spin–orbit coupling a gap in r²SCAN+rVV10 is usually too narrow, so it needn't be nearer the real one than the gap without."], "structure": {"cell": {"a": 6.022, "b": 9.093, "c": 9.406, "alpha": 113.93, "beta": 91.53, "gamma": 102.83}, "sites": [["N", "2i", 0.0576, 0.3836, 0.1725], ["N", "2i", 0.1373, 0.3821, 0.7014], ["H", "2i", 0.0469, 0.8536, 0.4658], ["H", "2i", 0.0287, 0.1551, 0.7222], ["H", "2i", 0.0952, 0.3794, 0.4776], ["H", "2i", 0.1606, 0.6262, 0.1565], ["H", "2i", 0.2331, 0.6279, 0.3677], ["H", "2i", 0.2439, 0.1602, 0.5959], ["H", "2i", 0.2504, 0.4142, 0.9278], ["H", "2i", 0.2593, 0.5731, 0.6275], ["H", "2i", 0.3605, 0.5893, 0.8862], ["H", "2i", 0.3821, 0.3993, 0.5486], ["H", "2i", 0.469, 0.4085, 0.8025], ["Au", "1a", 0, 0, 0], ["Au", "1d", 0.5, 0, 0], ["B", "2i", 0.0982, 0.5711, 0.2499], ["C", "2i", 0.0399, 0.2418, 0.1092], ["C", "2i", 0.0877, 0.1974, 0.6336], ["C", "2i", 0.2247, 0.438, 0.5804], ["C", "2i", 0.3177, 0.4538, 0.8393], ["I", "2i", 0.4869, 0.9433, 0.7073]], "relaxed_in": "r²SCAN+rVV10", "starting_structure": "a measured one from the Crystallography Open Database"}, "values": {"mean_charges_e": {"N": -1.46, "H": -0.06, "Au": 0.16, "B": 2.05, "C": 0.43, "I": -0.33}, "charges_of_unlike_sites_e": {"N1": -1.65, "N2": -1.27, "H1": 0.06, "H2": 0.07, "H3": 0.06, "H4": -0.61, "H5": -0.61, "H6": 0.06, "H7": 0.06, "H8": 0.07, "H9": 0.06, "H10": 0.05, "H11": 0.06, "Au1": 0.35, "Au2": -0.03, "C1": 0.96, "C2": 0.25, "C3": 0.25, "C4": 0.26}, "mean_basin_volumes_Å3": {"N": 13.0, "H": 7.2, "Au": 28.8, "B": 2.4, "C": 9.8, "I": 50.3}}, "ground_state": {"method": "r²SCAN+rVV10", "program": "our DFT code", "energy_above_hull_meV_per_atom": 248, "magnetic_order": "none"}, "run_times": {"this_property": ["Our DFT code, r²SCAN+rVV10 single point with Bader charges (40 atoms, 96 k-points): 17 s on 16 vCPUs (AMD EPYC)."]}}